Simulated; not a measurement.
{"formula": "ZrSn2Se4", "space_group": "Pbam", "property": "electric field gradients and quadrupole couplings", "method": {"name": "r²SCAN+rVV10", "program": "dft", "known_error": "In our tests on 74 crystals, 83 quadrupole couplings of various elements lay typically 10% from the measured ones, and within 25% four times in five, though small ones can be far off."}, "notes": ["The gradients are for atoms at rest. Vzz is the tensor's principal value of largest size. A coupling is the size of eQVzz/h, for the isotope's tabulated quadrupole moment Q (Stone, IAEA, INDC(NDS)-0833, 2021). A site's number counts its element's sites in the structure's order.", "Spin–orbit coupling is left out, which can move the gradients at and beside Sn. In our tests it moved some heavy elements' by next to nothing, and Bi's in Bi₂Se₃ by over half."], "caution": "The crystal's structure or ground state is in some doubt; see the notes after the results.", "values": {"sites": {"Zr": {"Vzz_1e21_V_per_m2": -1.14, "asymmetry": 0.53, "Vzz_axis": "towards a neighbouring Se", "isotope": "91Zr", "quadrupole_coupling_size_MHz": 4.84, "highest_NQR_line_MHz": 1.38}, "Sn": {"Vzz_1e21_V_per_m2": -8.51, "asymmetry": 0.32}, "Se1": {"Vzz_1e21_V_per_m2": -16.9, "asymmetry": 0.07}, "Se2": {"Vzz_1e21_V_per_m2": 13.6, "asymmetry": 0.06}}}, "structure": {"cell": {"a": 7.953, "b": 12.875, "c": 3.896}, "sites": [["Zr", "2a", 0, 0, 0], ["Sn", "4h", 0.1628, 0.3479, 0.5], ["Se", "4g", 0.1099, 0.8011, 0], ["Se", "4h", 0.2237, 0.0505, 0.5]], "relaxed_in": "r²SCAN+rVV10", "starting_structure": "a calculated one from the Alexandria database"}, "ground_state": {"method": "r²SCAN+rVV10", "program": "dft", "energy_above_hull_meV_per_atom": 38, "magnetic_order": "none"}, "notes_on_the_results": {"notes": ["The remaining notes are on the crystal's structure and ground state.", "At its size, the gap in r²SCAN+rVV10 is typically 20 to 40% too narrow, by our tests, and can be under half the real one."]}, "run_times": {"this_property": ["r²SCAN+rVV10 single point with electric field gradients (14 atoms, 120 k-points): 10 s on 16 vCPUs (AMD EPYC)."]}}